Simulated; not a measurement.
{"formula": "Ba3InGa4", "space_group": "C2/m", "property": "plasma frequency and Fermi velocity", "method": {"name": "r²SCAN", "program": "The DFT code and BoltzTraP2 26.3.1", "known_error": "In our tests on 28 metals, its plasma frequencies missed the measured ones by 13% in the median and were mostly too high, most of all in the magnets Fe and FeSn, at 1.7 and 2.6 times the measured."}, "notes": ["BoltzTraP2 interpolated the bands from 1897 irreducible k-points. The sums over the Fermi surface are at 300 K, without spin–orbit coupling. The plasma frequency is Drude's, unscreened. All electrons are taken to have one mean free path λ, which isn't calculated. Correlations that make electrons heavier are left out."], "values": {"plasma_frequency_eV": 2.96, "rms_fermi_velocity_1e5_m_per_s": 4.49, "resistivity_times_mean_free_path_1e-16_ohm_m2": 27.3, "lowest_plasma_frequency_eV": 2.16, "highest_plasma_frequency_eV": 3.74, "resistivity_times_mean_free_path_along_best_axis_1e-16_ohm_m2": 17.8, "resistivity_times_mean_free_path_along_worst_axis_1e-16_ohm_m2": 48.9}, "structure": {"cell": {"a": 19.16, "b": 4.201, "c": 6.267, "beta": 97.16}, "sites": [["Ba", "2a", 0, 0, 0], ["Ba", "4i", 0.153, 0, 0.5748], ["In", "2d", 0, 0.5, 0.5], ["Ga", "4i", 0.2325, 0, 0.1301], ["Ga", "4i", 0.3486, 0, 0.9274]], "relaxed_in": "r²SCAN", "starting_structure": "a calculated one from the Alexandria database"}, "ground_state": {"method": "r²SCAN", "program": "dft", "energy_above_hull_meV_per_atom": 103, "magnetic_order": "none"}, "notes_on_the_results": {"notes": ["The plasma frequency is 3.74 eV along b, 2.76 at 4° from [10−1] and 2.16 at 21° from the normal to the ab plane, with a root mean square of 2.96. On their own k-mesh, these sums have 0.52 states per eV and atom at the Fermi level.", "The resistivity times λ is 17.8 × 10⁻¹⁶ Ω m² along b, 30.1 at 15° from a and 48.9 at 15° from the normal to the ab plane, with a harmonic mean of 27.3."]}, "run_times": {"this_property": ["r²SCAN single point with band energies, 7 runs (8 atoms, 200 k-points): from 8 s (bands at 82 k-points) to 30 s (bands at 1,897 k-points) on 16 vCPUs, summing to 1.8 min.", "BoltzTraP2, band interpolation and Boltzmann transport, 4 runs (8 atoms): from 3 s (6 bands, 82 irreducible k-points) to 17 s (7 bands, 1,897 irreducible k-points) on 4 vCPUs (AMD EPYC), summing to 27 s.", "Together these used 31 vCPU-minutes."]}}